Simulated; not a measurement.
{"formula": "Rb2MnF6", "space_group": "Fm-3m", "property": "electronic permittivity and Born charges", "method": {"name": "HSE06 perturbation theory, with the ions held, on the structure from r²SCAN+U (U = 1.7 eV on Mn), in its magnetic order", "program": "dft", "known_error": "In our tests of HSE06 on 15 magnetic insulators, beside four in which it gave no value or didn't finish, the electronic permittivity was typically 6% from the measured one, and no crystal's mean error was much over 10%, except in two compounds of Eu, whose values were 20 and 51% too high."}, "notes": ["The indices and the reflectance, at normal incidence, hold well below the gap and above the vibrations, and the polarisability is by Clausius and Mossotti's relation.", "Tensors have x along a and y in the plane of a and b, and a Born tensor is that of the atom at its site's listed position, with a row for each direction of the field.", "The structure's stability wasn't tested in HSE06.", "The remaining notes are on the crystal's structure and ground state.", "In our tests on five chlorides and bromides, the gap in r²SCAN with a U was up to 1.5 eV too narrow. We have tested no fluoride, whose gap may be several eV too narrow.", "r²SCAN+U can choose the wrong magnetic order, or give one to a crystal that really has none."], "caution": "The crystal's structure or ground state is in some doubt; see the notes after the results.", "structure": {"cell": {"a": 8.472}, "sites": [["Rb", "8c", 0.25, 0.25, 0.25], ["Mn", "4a", 0, 0, 0], ["F", "24e", 0.214, 0, 0]], "relaxed_in": "r²SCAN+U (U = 1.7 eV on Mn)", "starting_structure": "a measured one from the Crystallography Open Database"}, "values": {"electronic_permittivity": 2.12, "refractive_index": 1.46, "principal_refractive_indices": [1.455, 1.455, 1.455], "birefringence": 0.0, "reflectance_below_the_gap": 0.034, "electronic_polarisability_Å3_per_formula_unit": 9.85, "electronic_permittivity_tensor": [[2.12, 0, 0], [0, 2.12, 0], [0, 0, 2.12]], "born_charges_e": [{"site": "Rb", "mean": 1.23}, {"site": "Mn", "mean": 3.22}, {"site": "F", "mean": -0.95, "tensor": [[-1.52, 0, 0], [0, -0.66, 0], [0, 0, -0.66]]}]}, "measured": ["Measured on Rb2MnF6 (hexagonal, K2MnF6 type, P63mc): refractive index 1.5 (approximate, mean of weakly birefringent crystal)."], "ground_state": {"method": "r²SCAN+U", "program": "dft", "energy_above_hull_meV_per_atom": 0, "magnetic_order": "ferromagnetic", "kind_of_order_is_decided_in_this_method": false}, "notes_on_the_results": {"notes": ["The remaining notes are on the crystal's structure and ground state.", "The magnetic order is undecided, since the lowest states are too close to rank with confidence.", "The gap depends on the order: in r²SCAN+U and on the same k-points, another state, with opposed spins and no net moment, has a gap that is 0.06 eV wider."]}, "run_times": {"this_property": ["HSE06 single point (9 atoms, 16 k-points, spin-polarised): 7 s on 16 vCPUs (AMD EPYC).", "HSE06 DFPT permittivity and Born charges with their ground state (9 atoms, 16 k-points, further k-points of its own for the field's response, spin-polarised): 61 s on 16 vCPUs (AMD EPYC).", "Together these used 18 vCPU-minutes."]}}